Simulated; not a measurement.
{"formula": "Sr2Pd3AlSn4", "space_group": "P-4m2", "property": "orbital make-up of the electronic states", "method": {"name": "r²SCAN, with Löwdin's projections of the states", "program": "our DFT code", "known_error": "In our tests on 61 crystals, our DFT code and VASP agreed within 0.05 eV on a centre and 1 point on a share nine times in ten, but another choice of orbitals often changes a share by 10 to 60% of itself, and typically moves a centre by 0.1 eV, or by 0.3 for an early metal's d and 0.7 for a metal's p."}, "notes": ["Our DFT code projects the states on free atoms' orbitals, made orthogonal by Löwdin's method, and our own script averages over energy, so counts and shares are approximate.", "A shell's centre is the mean energy of the middle 80% of its filled states, over all its element's atoms, and its marks are the means around their 10% and 90% points. Its count includes its share of the bonds, so a formally empty shell has one too.", "Energies are from the Fermi level, and states are counted down to −12 eV, or −17 for Al 3p, Sn 5s and Sn 5p. A shell may have gaps between its marks, so its centre is a mean and needn't be a level. Weight in a distant band can pull a mark far out, and the centre too.", "Densities of states are of both spins, and are converged to about 5%, except beside narrow peaks and in dips. Those at the Fermi level are averaged over about 0.1 eV, so beside a steep edge they take in its tail.", "The rest of the states lies in shells that aren't named, such as most elements' outer s, or in no orbital, as between the atoms. Most metals' empty p shells aren't projected on, so their neighbours' counts and shares take in part of that weight.", "The empty d shell of Sr is projected on for the shares, and not for the counts.", "The d shell of Sr is wide enough to take in part of the neighbours' states, so its weight at the Fermi level can be too high.", "These states are calculated without spin–orbit coupling, which would split Sn 5p."], "structure": {"cell": {"a": 4.519, "c": 11.488}, "sites": [["Sr", "2g", 0, 0.5, 0.2513], ["Pd", "1a", 0, 0, 0], ["Pd", "2g", 0, 0.5, 0.6301], ["Al", "1b", 0.5, 0.5, 0], ["Sn", "1c", 0.5, 0.5, 0.5], ["Sn", "1d", 0, 0, 0.5], ["Sn", "2g", 0, 0.5, 0.8626]], "relaxed_in": "r²SCAN", "starting_structure": "a calculated one from the Alexandria database"}, "values": {"filled_shells": {"Pd 4d": {"electrons_per_atom": 9.4, "centre_eV": -3.22, "lower_mark_eV": -4.4, "upper_mark_eV": -1.8}, "Al 3p": {"electrons_per_atom": 2.2, "centre_eV": -3.61, "lower_mark_eV": -8.1, "upper_mark_eV": -0.8}, "Sn 5s": {"electrons_per_atom": 1.4, "centre_eV": -7.56, "lower_mark_eV": -9.5, "upper_mark_eV": -2.3}, "Sn 5p": {"electrons_per_atom": 3.0, "centre_eV": -2.8, "lower_mark_eV": -5.8, "upper_mark_eV": -0.5}}, "states_at_the_fermi_level_per_eV_per_atom": 0.4, "mean_states_per_eV_per_atom_in_ranges_from_the_fermi_level": {"−1.5 to 0 eV": 0.49, "−0.3 to 0 eV": 0.41, "0 to 0.3 eV": 0.38, "0 to 1.5 eV": 0.33}, "shares_at_the_fermi_level_percent": {"Sn 5p": 47, "Pd 4d": 18, "Sr 4d": 18, "Sn 5s": 5, "Al 3p": 4, "the rest": 8}, "states_at_the_fermi_level_per_eV_per_atom_of_its_element": {"Sr 4d": 0.35, "Pd 4d": 0.24, "Al 3p": 0.17, "Sn 5s": 0.054, "Sn 5p": 0.47}}, "ground_state": {"method": "r²SCAN", "program": "our DFT code", "energy_above_hull_meV_per_atom": 89, "magnetic_order": "none"}, "notes_on_the_results": {"notes": ["Within 1.5 eV of the Fermi level the density of states, per eV and atom and averaged over about 0.1 eV, is highest (0.61) at −0.75 eV. Within 1.5 eV of the Fermi level it is lowest (0.23) at the upper end of that range."]}, "run_times": {"this_property": ["Our DFT code, r²SCAN single point with density of states, 2 runs (10 atoms, 192 k-points, 1,350-point k-mesh for the density of states): 23 to 26 s each on 16 vCPUs (AMD EPYC).", "Of these, the runs added for the analysis of the shells (methods run: r²SCAN) used 6.9 vCPU-minutes.", "Of these, the runs added for the analysis of the Fermi level (methods run: r²SCAN) used 6.1 vCPU-minutes.", "A calculation may also rest on runs that weren't added for it."]}}